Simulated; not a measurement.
{"formula": "Pb2O(SeO4)", "space_group": "C2/m", "property": "elastic stiffness", "method": {"name": "r²SCAN, from the stresses under strains of about 1% with the atoms relaxed, at 0 K", "program": "dft", "known_error": "In our tests of r²SCAN on semiconductors and insulators without moments, the bulk modulus was typically 6% from the measured one (167 crystals), and the shear modulus 4%, mostly too high (57)."}, "notes": ["The constants are the independent ones, in Voigt's notation, with x along a and y in the plane of a and b.", "The first three moduli are a polycrystal's, as Hill's means of Reuss's and Voigt's bounds, and they give the sound speeds and the Debye temperature. The hydrostatic bulk modulus is a single crystal's, in the limit of zero pressure. The minimum conductivity is Cahill's estimate of what vibrations alone would carry in the same solid fully disordered, at high temperature, and isn't the crystal's.", "An elastically stable crystal can still have unstable vibrations.", "The values leave out spin–orbit coupling.", "The remaining notes are on the crystal's structure and ground state.", "The gap in r²SCAN is typically 20 to 30% too narrow, by our tests."], "caution": "Some of these results are doubtful; see the notes after them.", "structure": {"cell": {"a": 14.093, "b": 5.75, "c": 7.21, "beta": 114.62}, "sites": [["Pb", "4i", 0.0186, 0, 0.2633], ["Pb", "4i", 0.3579, 0, 0.8894], ["Se", "4i", 0.3325, 0, 0.3405], ["O", "4g", 0, 0.2465, 0], ["O", "4i", 0.2091, 0, 0.3058], ["O", "4i", 0.4092, 0, 0.5871], ["O", "8j", 0.1458, 0.2686, 0.7718]], "relaxed_in": "r²SCAN", "starting_structure": "a calculated one from the Open Quantum Materials Database"}, "values": {"bulk_modulus_GPa": 42.5, "shear_modulus_GPa": 15.6, "young_modulus_GPa": 41.7, "poisson_ratio": 0.34, "elastically_stable": true, "elastic_constants_GPa": {"C11": 83.9, "C12": 36.1, "C13": 22.2, "C22": 82.2, "C23": 16.9, "C33": 73.4, "C44": 6.7, "C55": 23.3, "C66": 13.2, "C15": 7.2, "C25": 4.1, "C35": -15.7, "C46": 4.5}, "density_g_per_cm3": 7.17, "hydrostatic_bulk_modulus_GPa": 41.8, "bulk_modulus_bounds_GPa": [41.8, 43.3], "shear_modulus_bounds_GPa": [11.6, 19.6], "universal_anisotropy_index": 3.5, "bulk_over_shear_modulus": 2.73, "young_moduli_along_x_y_z_GPa": [60.8, 65.4, 52.9], "linear_compressibilities_along_x_y_z_per_TPa": [5.41, 7.23, 11.3], "longitudinal_sound_speed_km_per_s": 2.97, "transverse_sound_speed_km_per_s": 1.47, "mean_sound_speed_km_per_s": 1.65, "debye_temperature_K": 193, "minimum_lattice_thermal_conductivity_W_per_m_K": 0.51}, "ground_state": {"method": "r²SCAN", "program": "dft", "energy_above_hull_meV_per_atom": 0, "magnetic_order": "none"}, "notes_on_the_results": {"notes": ["The crystal is so anisotropic that its polycrystal's shear modulus, and what follows from that, is only a rough guide."]}, "run_times": {"this_property": ["r²SCAN relaxation in a fixed cell for the elastic constants, 7 runs (16 atoms, 75 k-points): from 27 s (1 step) to 2.0 min (6 steps) on 4 vCPUs (Intel Xeon), summing to 7.0 min.", "r²SCAN relaxation in a fixed cell for the elastic constants, 2 runs (16 atoms, 75 k-points, 6 steps): 20 to 26 s each on 16 vCPUs (AMD EPYC).", "Together these used 40 vCPU-minutes."]}}